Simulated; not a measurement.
{"formula": "Rb2In2Sb2O", "space_group": "C2/m", "property": "effective masses", "method": {"name": "r²SCAN+rVV10 without spin–orbit coupling or phonons, as the bare bands' conductivity masses, averaged over each edge's carriers at 300 K", "program": "The DFT code and BoltzTraP2 26.3.1", "known_error": "In our tests against HSE06 with spin–orbit coupling, r²SCAN's mean masses were 8% off for the electrons of 12 semiconductors and 13% off for the holes of nine, which were mostly too light."}, "notes": ["A carrier's mass is the harmonic mean over directions.", "The distance to the next band is the least at one k-point, among the states within 0.1 eV of the edge.", "Spin–orbit coupling on its heavy atoms can change the masses markedly.", "Coordinates of k are in the reciprocal axes of the conventional cell.", "The remaining notes are on the crystal's structure and ground state.", "The gap of an oxide of Zn, Cd, In or tetravalent Sn in r²SCAN+rVV10 is often half the real one.", "With spin–orbit coupling a gap in r²SCAN+rVV10 is usually too narrow, so it needn't be nearer the real one than the gap without."], "caution": "Some of these results are doubtful; see the notes after them.", "values": {"electron_mass_mₑ": 0.28, "electron_masses_by_direction_mₑ": {"along b": 0.12, "at 14° from [101]": 0.61, "at 17° from [10−1]": 1.0}, "electron_density_of_states_mass_mₑ": 0.62, "effective_density_of_conduction_states_at_300_K_per_cm3": 1.2e+19, "conduction_bottom_at": "near k = (1.16, 0, −0.23)", "distance_to_the_next_conduction_band_eV": 1.39, "hole_mass_mₑ": 0.57, "hole_masses_by_direction_mₑ": {"along b": 0.21, "at 7° from c": 3.2, "at 7° from the normal to the bc plane": 8.5}, "hole_density_of_states_mass_mₑ": 2.6, "effective_density_of_valence_states_at_300_K_per_cm3": 1e+20, "valence_top_at": "near k = (0.28, 0, 0.06)", "distance_to_the_next_valence_band_eV": 0.04}, "structure": {"cell": {"a": 13.444, "b": 4.54, "c": 8.191, "beta": 121.15}, "sites": [["Rb", "4i", 0.4557, 0, 0.7126], ["In", "4i", 0.1727, 0, 0.0678], ["Sb", "4i", 0.1909, 0, 0.7254], ["O", "2a", 0, 0, 0]], "relaxed_in": "r²SCAN+rVV10", "starting_structure": "a calculated one from the Alexandria database"}, "ground_state": {"method": "r²SCAN+rVV10", "program": "dft", "energy_above_hull_meV_per_atom": 26, "magnetic_order": "none"}, "notes_on_the_results": {"notes": ["With spin–orbit coupling the valence top is at Γ, so the holes' masses may differ from these."]}, "run_times": {"this_property": ["r²SCAN+rVV10 single point with band energies, 5 runs (7 atoms, 108 k-points): from 9 s (bands at 69 k-points) to 15 s (bands at 278 k-points) on 16 vCPUs (Intel Xeon), summing to 59 s.", "r²SCAN+rVV10 single point with band energies, 2 runs (7 atoms, 108 k-points): 16 s (bands at 2 k-points) and 19 s (bands at 17 k-points) on 4 vCPUs (Intel Xeon).", "BoltzTraP2, band interpolation and Boltzmann transport (7 atoms, 3 bands, 574 irreducible k-points): 26 s on 4 vCPUs (AMD EPYC).", "Together these used 20 vCPU-minutes."]}}